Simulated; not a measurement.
{"formula": "MgPt5Au2", "space_group": "I4/mmm", "property": "optical response and colour of a metal", "method": {"name": "r²SCAN", "program": "dft", "known_error": "In our tests on 21 metals, its reflectance near 633 nm missed the measured one by 4 percentage points in the median, but by 19 to 28 in copper, TiN and AuAl₂, and in an earlier test by 38 in VN."}, "notes": ["The spectrum is that of independent particles, without local fields or spin–orbit coupling. The free electrons' damping isn't calculated, but taken as 0.1 eV. The transitions between bands are smeared by 0.1 eV, and their lifetimes, which would smooth peaks and dips, are left out.", "A reflectance is a flat surface's at normal incidence, and the colour is that of its mirror reflection in daylight. They and ε are means over polarisations. The film is free-standing and has that mean ε, and the sunlight is AM1.5G. The sphere is far smaller than the wavelength, and a value for a range is a mean over photon energy.", "r²SCAN puts the filled d bands of Au too high, so any transitions from them begin too low, in a true metal by some tenths of an eV.", "The lowest plasmon is taken as the first energy at which ε₁ rises through zero with an ε₂ under 2, or under 5 if that zero is sharp."], "structure": {"cell": {"a": 3.977, "c": 15.951}, "sites": [["Mg", "2a", 0, 0, 0], ["Pt", "2b", 0, 0, 0.5], ["Pt", "8g", 0, 0.5, 0.1189], ["Au", "4e", 0, 0, 0.2528]], "relaxed_in": "r²SCAN", "starting_structure": "a calculated one from the Alexandria database"}, "values": {"unscreened_plasma_energy_of_free_electrons_eV": 4.1, "least_unscreened_plasma_energy_over_polarisations_eV": 2.96, "polarisation_of_plasmon_and_onset": "across c", "lowest_plasmon_eV": null, "interband_onset_eV": null, "reflectance_percent": {"450 nm": 64, "550 nm": 67, "633 nm": 69, "650 nm": 69}, "permittivity_at_633_nm": {"ε1": -14, "ε2": 26}, "interband_ε2": {"0.5 eV": 94, "0.75 eV": 82, "1 eV": 68, "1.25 eV": 52, "1.5 eV": 40, "2 eV": 25, "3 eV": 12, "5 eV": 5.4}, "plasmonic_quality_−ε1/ε2_at_633_nm": 0.52, "colour_CIELAB": {"L*": 85, "a*": 1, "b*": 2, "C*": 3}, "sunlight_absorbed_by_an_opaque_piece_percent": 30, "daylight_through_a_10_nm_film_percent": 18, "width_of_hyperbolic_range_eV": 0.0, "absorption_of_a_small_sphere_in_water_um2_per_um3": {"400 to 700 nm": 13, "700 to 1350 nm": 2.9}, "mean_interband_ε2_from_800_to_2500_nm": 67}, "ground_state": {"method": "r²SCAN", "program": "dft", "energy_above_hull_meV_per_atom": 43, "magnetic_order": "none"}, "notes_on_the_results": {"notes": ["The free electrons' plasma energy is 4.10 eV (4.6 across c and 3.0 along c). The plasmon is given for light polarised across c, where the crystal conducts best. That polarisation's ε₁ first rises through zero at 5.67 eV, but with an ε₂ of 4.6 that is too damped to count as a plasmon. With such a loss a zero counts only if its width is under a fifth of its energy, and this one's width is 3.55 eV. That polarisation has no plasmon up to 24 eV.", "For light polarised across c, the ε₂ of the transitions between bands is already over 1 at 0.3 eV, the lowest energy that is looked at, so no onset is given.", "The absorption of a small sphere of it in water has no strong, clear peak between 0.5 and 5 eV, but rises to 84 μm² per μm³ by 5 eV. The sphere's plasmon needs ε₁ near −3.5 and a small ε₂.", "From 0.41 eV to 1.28 eV, ε₁ is negative for one polarisation and positive for another. But to count as hyperbolic it has to be larger in size than ε₂ in both, and no such range is 0.05 eV wide. Within that stretch it comes nearest at 0.95 eV, where ε is −28 + 81i across c and 12 + 62i along c."]}, "run_times": {"this_property": ["r²SCAN single point with independent-particle optics (8 atoms, 512 k-points, 134 bands, k·p interpolation between the k-points): 2.2 min on 4 vCPUs (AMD EPYC)."]}}